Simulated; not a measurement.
{"formula": "Rb3IrH6", "space_group": "Fm-3m", "property": "effective masses", "method": {"name": "r²SCAN without spin–orbit coupling or phonons, as the bare bands' conductivity masses, averaged over each edge's carriers at 300 K", "program": "The DFT code and BoltzTraP2 26.3.1"}, "notes": ["The distance to the next band is the least at one k-point, among the states within 0.1 eV of the edge.", "Spin–orbit coupling on its heavy atoms can change the masses markedly.", "Values are capped at 50 mₑ. A heavier mass is only rough, and the interpolation's noise can make it far too light.", "The remaining notes are on the crystal's structure and ground state.", "The gap in r²SCAN is typically 20 to 30% too narrow, by our tests.", "With spin–orbit coupling a gap in r²SCAN is usually too narrow, so it needn't be nearer the real one than the gap without."], "caution": "Some of these results are doubtful; see the notes after them.", "structure": {"cell": {"a": 8.681}, "sites": [["Rb", "4a", 0, 0, 0], ["Rb", "8c", 0.25, 0.25, 0.25], ["Ir", "4b", 0.5, 0.5, 0.5], ["H", "24e", 0.3071, 0, 0]], "relaxed_in": "r²SCAN", "starting_structure": "a calculated one from the Alexandria database"}, "values": {"electron_mass_mₑ": 0.59, "electron_density_of_states_mass_mₑ": 1.3, "effective_density_of_conduction_states_at_300_K_per_cm3": 3.7e+19, "conduction_bottom_at": "X", "distance_to_the_next_conduction_band_eV": 0.75, "hole_mass_mₑ": "over 50", "hole_density_of_states_mass_mₑ": "over 50", "valence_top_at": "W", "distance_to_the_next_valence_band_eV": 0.0}, "ground_state": {"method": "r²SCAN", "program": "dft", "energy_above_hull_meV_per_atom": 0, "magnetic_order": "none"}, "notes_on_the_results": {"notes": ["The valence band comes within 0.02 eV of its top at X too.", "Holes, whose edge lies at W: 75 mₑ in all directions. Their band comes within 0.02 eV of that edge at X, where the gap counts as direct. Their density-of-states mass, with all bands and valleys, is 78 mₑ. At the edge's own wavevector, the next band lies 0.07 eV lower. Among the states within 0.1 eV of the edge, that vertical distance falls to zero.", "With spin–orbit coupling the valence top is at Γ, so the holes' masses may differ from these."], "on_the_method": {"known_error": "We have no test on bands as narrow as its holes', whose masses depend strongly on the functional, and whose real carriers often hop as small polarons."}}, "run_times": {"this_property": ["r²SCAN single point with band energies, 5 runs (10 atoms, 4×4×4 k-mesh): from 3 s (bands at 20 k-points) to 4 s (bands at 49 k-points) on 4 vCPUs (AMD EPYC), summing to 18 s.", "r²SCAN single point with band energies, 2 runs (10 atoms, 4×4×4 k-mesh, bands at 320 k-points): 4 to 8 s each on 16 vCPUs (AMD EPYC).", "BoltzTraP2, band interpolation and Boltzmann transport (10 atoms, 4 bands, 235 irreducible k-points): 11 s on 4 vCPUs (Intel Xeon).", "Together these used 5.1 vCPU-minutes."]}}